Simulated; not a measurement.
{"formula": "Zr6ON", "space_group": "R-3", "property": "surface energy and work function", "of": {"face": "(1 0 -1 0)", "termination": "Zr6ON, with Zr6ON at 1.63 Å beneath it as cut"}, "method": {"name": "r²SCAN on a slab", "program": "dft", "known_error": "In our r²SCAN tests, work functions were 0.2 eV too low on average and up to 0.7 (37 faces of 16 crystals), and five elements' mean surface energies within 21% of measurement; compounds' are untested."}, "notes": ["The surface stress is rough: in our test on one face of a metal, it went from 0.8 to 1.9 N/m with the mesh and the thickness.", "The cut breaks 40.5 Zr–Zr (3.18 to 3.39 Å), 4.5 Zr–N (2.25 Å) and 4.5 Zr–O (2.28 Å) bonds per nm², for the two new faces together.", "The slab is bare and stoichiometric. A learned potential (PET-OMat) chose its cut and starting positions, from which r²SCAN relaxed it. A reconstruction may have been missed, and no other thickness was tried."], "values": {"surface_energy_J_per_m2": 2.01, "work_function_eV": 3.11, "tensile_surface_stress_averaged_over_directions_N_per_m": 1.9, "outer_atoms_move_out_from_slab_middle_A": {"Zr": {"least": -0.22, "greatest": -0.04}, "O": -0.11, "N": -0.17}}, "structure": {"cell": {"a": 5.658, "c": 15.695}, "sites": [["Zr", "18f", 0.0033, 0.3473, 0.2495], ["O", "3a", 0, 0, 0], ["N", "3b", 0, 0, 0.5]], "relaxed_in": "r²SCAN", "starting_structure": "a calculated one from the Alexandria database", "slab": {"atoms": 56, "thickness_A": 11.4, "surface_cell": {"a": 5.66, "b": 15.7, "gamma": 90.0}}}, "ground_state": {"method": "r²SCAN", "program": "dft", "energy_above_hull_meV_per_atom": 0, "magnetic_order": "none"}, "run_times": {"this_property": ["The learned potential PET-OMat, first guess at the structure, which DFT may not use (8 atoms): 10 s on 4 vCPUs (AMD EPYC).", "The learned potential PET-OMat, screening and relaxations of candidate slabs, 4 runs (at most 112 atoms): from 50 s (1 face) to 4.5 min (14 faces) on 16 vCPUs (AMD EPYC), summing to 7.2 min.", "r²SCAN relaxation in a fixed cell, 5 runs (cell with vacuum): from 26 s (24 atoms, 49 k-points, 4 steps) to 2.2 min (56 atoms, 21 k-points, 9 steps) on 16 vCPUs (AMD EPYC), summing to 6.8 min.", "r²SCAN single point, 10 runs: from 24 s (8 atoms, 1,260 k-points) to 1.7 min (48 atoms, 54 k-points, cell with vacuum) on 16 vCPUs (AMD EPYC), summing to 9.1 min.", "Together these used 6.2 vCPU-hours.", "These runs were for 5 cuts of its faces together."]}}